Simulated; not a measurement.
{"formula": "LiSbP2O7", "space_group": "P2_1", "property": "orbital make-up of the electronic states", "method": {"name": "r²SCAN, with Löwdin's projections of the states", "program": "our DFT code", "known_error": "In our tests on 61 crystals, our DFT code and VASP agreed within 0.05 eV on a centre and 1 point on a share nine times in ten, but another choice of orbitals often changes a share by 10 to 60% of itself, and typically moves a centre by 0.1 eV, or by 0.3 for an early metal's d and 0.7 for a metal's p."}, "notes": ["Our DFT code projects the states on free atoms' orbitals, made orthogonal by Löwdin's method, and our own script averages over energy, so counts and shares are approximate.", "A shell's centre is the mean energy of the middle 80% of its filled states, over all its element's atoms, and its marks are the means around their 10% and 90% points. Its count includes its share of the bonds, so a formally empty shell has one too.", "What a shell has below the lowest energy that is counted, as in the 2s bands of N, O and F, is left out, so its count can be short.", "Energies are from the valence-band top, and states are counted down to −12 eV, or −17 for Sb 5s. A shell may have gaps between its marks, so its centre is a mean and needn't be a level. Weight in a distant band can pull a mark far out, and the centre too.", "The shares of the highest filled and the lowest empty state are means over any states that are degenerate with them. Those within 0.3 eV can differ, since a flatter band nearby can outweigh that state.", "The rest of the states lies in shells that aren't named, such as most elements' outer s, or in no orbital, as between the atoms. Most metals' empty p shells aren't projected on, so their neighbours' counts and shares take in part of that weight.", "These states are calculated without spin–orbit coupling, which would split Sb 5p.", "The remaining notes are on the crystal's structure and ground state.", "The gap in r²SCAN is typically 20 to 30% too narrow, by our tests."], "caution": "The crystal's structure or ground state is in some doubt; see the notes after the results.", "values": {"filled_shells": {"Sb 5s": {"electrons_per_atom": 1.7, "centre_eV": -5.68, "lower_mark_eV": -10.2, "upper_mark_eV": -0.2}, "Sb 5p": {"electrons_per_atom": 1.3, "centre_eV": -4.79, "lower_mark_eV": -7.7, "upper_mark_eV": -0.9}, "P 3p": {"electrons_per_atom": 1.1, "centre_eV": -5.97, "lower_mark_eV": -9.8, "upper_mark_eV": -2.8}, "O 2p": {"electrons_per_atom": 5.0, "centre_eV": -3.59, "lower_mark_eV": -7.7, "upper_mark_eV": -1.2}}, "shares_within_0.3_eV_of_the_valence_band_top_percent": {"O 2p": 62, "Sb 5s": 24, "Sb 5p": 8, "P 3p": 1, "the rest": 5}, "shares_within_0.3_eV_of_the_conduction_band_bottom_percent": {"Sb 5p": 66, "O 2p": 11, "P 3p": 3, "Sb 5s": 1, "the rest": 19}, "shares_of_the_highest_filled_state_percent": {"O 2p": 61, "Sb 5s": 26, "Sb 5p": 9, "P 3p": 1, "the rest": 3}, "shares_of_the_lowest_empty_state_percent": {"Sb 5p": 66, "O 2p": 11, "P 3p": 4, "Sb 5s": 2, "the rest": 18}}, "structure": {"cell": {"a": 4.81, "b": 8.889, "c": 7.531, "beta": 104.48}, "sites": [["Li", "2a", 0.2049, 0, 0.1537], ["Sb", "2a", 0.1926, 0.3475, 0.2213], ["P", "2a", 0.2253, 0.0328, 0.5811], ["P", "2a", 0.4177, 0.668, 0.0793], ["O", "2a", 0.0735, 0.522, 0.3839], ["O", "2a", 0.2246, 0.0729, 0.3894], ["O", "2a", 0.2291, 0.5222, 0.0457], ["O", "2a", 0.24, 0.8081, 0.065], ["O", "2a", 0.3884, 0.885, 0.6505], ["O", "2a", 0.3804, 0.1643, 0.0461], ["O", "2a", 0.3964, 0.1632, 0.7114]], "relaxed_in": "r²SCAN", "starting_structure": "a calculated one from the Materials Project"}, "ground_state": {"method": "r²SCAN", "program": "our DFT code", "energy_above_hull_meV_per_atom": 37, "magnetic_order": "none"}, "notes_on_the_results": {"notes": ["The remaining notes are on the crystal's structure and ground state.", "Another structure of this formula, one from the Materials Project in space group P2_1/c, lies 9 meV per atom below the crystal."]}, "run_times": {"this_property": ["Our DFT code, r²SCAN single point with density of states (22 atoms, 72 k-points, 672-point k-mesh for the density of states): 88 s on 16 vCPUs (Intel Xeon)."]}}